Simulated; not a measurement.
{"formula": "CuZnBr3", "space_group": "C2/m", "property": "refractive index and optical absorption", "method": {"name": "r²SCAN+rVV10 by independent particles, moved to HSE06's gap, without excitons, local fields, phonons or spin–orbit coupling", "program": "dft", "known_error": "In our tests on 54 crystals with direct gaps over 1.2 eV, it missed the refractive index measured below the gap by 3% on average, while Abbe numbers were about a quarter too high, and absorption near the edge was often only half the measured."}, "notes": ["Local fields would lower the index and the absorption most for light polarised perpendicular to its layers. In our tests on four layered semiconductors, that index less the one within the layers was 0.2 to 0.6 too high, so a large birefringence may be half the real one, and a small one many times too small or of the wrong sign.", "The onsets share the error of HSE06's gap. In our tests on 80 compounds of Cu or Ag, HSE06 missed the measured gap by 0.35 eV on average, and was usually too narrow.", "The remaining notes are on the crystal's structure and ground state.", "r²SCAN binds monovalent Cu in halides too weakly against divalent Cu and the metal, by 0.3 to 0.5 eV for each Cu atom in our tests against measurement. So it makes the real CuCl, CuBr and CuI unstable, and halides with less Cu too stable.", "r²SCAN+rVV10 puts Cu's and Ag's filled d levels too high, so such a compound's gap is typically 1 to 2 eV too narrow, and can close."], "structure": {"cell": {"a": 12.989, "b": 3.869, "c": 10.543, "beta": 95.85}, "sites": [["Cu", "4i", 0.1884, 0, 0.3272], ["Zn", "4i", 0.4193, 0, 0.216], ["Br", "4i", 0.1346, 0, 0.9127], ["Br", "4i", 0.3591, 0, 0.4219], ["Br", "4i", 0.3914, 0, 0.7725]], "relaxed_in": "r²SCAN+rVV10", "starting_structure": "a calculated one from the Alexandria database"}, "values": {"refractive_index_at_long_wavelengths": 1.94, "electronic_permittivity": 3.76, "refractive_index_at_589_nm": 1.99, "refractive_index_at_589_nm_by_polarisation": {"at 32° from c": 1.95, "at 38° from a": 2.01, "along b": 2.02}, "birefringence_at_long_wavelengths": 0.058, "birefringence_at_589_nm": 0.07, "abbe_number": 24, "onset_of_direct_absorption_at_1_per_μm_eV": 3.24, "onset_above_band_gap_eV": 0.31, "onset_of_direct_absorption_at_10_per_μm_eV": 4.87, "direct_absorption_at_589_nm_per_μm": 0, "efficiency_of_an_ideal_solar_cell_0.5_μm_thick_by_direct_absorption_percent": 2.4}, "ground_state": {"method": "r²SCAN+rVV10", "program": "dft", "energy_above_hull_meV_per_atom": 63, "magnetic_order": "none"}, "notes_on_the_results": {"notes": ["Every transition is moved up by 1.27 eV, which makes the least direct gap 3.01 eV, as in HSE06. The band gap in HSE06 is 2.94 eV, and without phonons nothing is absorbed between the two.", "The transition across r²SCAN+rVV10's least direct gap, at Γ, is forbidden or nearly so: its Kane energy 2|p|²/m is under 0.01 eV. The first transition at that point whose mean Kane energy is 1 eV or more lies 2.03 eV higher.", "Some polarisation reaches 1 per μm at 3.13 eV, and at 3.95 eV all of them do, a spread of 0.82 eV. The first polarisation lies along b and the last at 23° from c, 90° apart.", "Up to 10 eV, the mean ε₂, smoothed by 0.1 eV, has a peak of 5.8 at 9.3 eV.", "Sunlight (AM1.5G) offers 2.2 mA/cm² above the band gap of 2.94 eV, of which a film 500 nm thick on a mirror, with no reflection at its front, absorbs 1.0 by direct transitions. With only the radiative loss of a perfect absorber with that gap, a film's efficiency would be 2.4%."]}, "run_times": {"this_property": ["HSE06 single point (10 atoms, 48 k-points): 8 s on 16 vCPUs (AMD EPYC).", "r²SCAN+rVV10 single point with independent-particle optics (10 atoms, 80 k-points, 40-point k-mesh for the optics, 100 bands, k·p interpolation between the k-points): 42 s on 4 vCPUs (AMD EPYC).", "r²SCAN+rVV10 single point with independent-particle optics (10 atoms, 80 k-points, 1 k-point for the optics, 19 empty bands): 25 s on 4 vCPUs (AMD EPYC).", "Together these used 6.6 vCPU-minutes."]}}